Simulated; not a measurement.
{"title": "The resistivity that dilute Cl adds to PtAl2", "method": "Plane-wave PAW DFT in our DFT code, at 570 eV with a Fermi–Dirac smearing of 0.1 eV. In a small cell of 81 sites, r²SCAN relaxed each defect from one or more shaken starts with no symmetry, and the lowest end was searched for lower electronic and magnetic states in each functional but LAK, which is run without spin, and only where r²SCAN finds no moment. A moment that gains under 0.01 eV is dropped. That form, and up to two within 0.2 eV of it, were then relaxed with their symmetry held in a large cell of 192 sites at the crystal's own lattice, which chose between them. The resistivity is that of a lone defect in the infinite metal, to all orders in the large cell's self-consistent potential (on 3×3×3 k-points), and is averaged over its equivalent sites and orientations. One at.% is one defect for each 100 of the crystal's atoms. Between the sites, a separate search in that small cell began from the host's own relaxed interstitials, with the guest in the place of a neighbouring host atom. Up to five of its lowest new ends were further starts, and were ranked in the large cell too. One is taken if it's lower by about 0.02 eV or more. PBEsol, RPBE and LAK take the same structure, scaled to their own volume of the crystal. It's the cold, dilute limit, with no phonons, clusters or Kondo effect, and with no spin–orbit coupling unless that is named.", "our tests": "In our r²SCAN tests on about ten symmetric defects in six good metals, a denser mesh or a smearing of 0.04 eV changed the resistivity by at most 2%, and a cell of half the size by at most 4% (or 5% for one very weak scatterer). On 28 impurities' places, about twice as many fresh starts of the same kinds found nothing lower by more than about 0.01 eV, but other kinds of start often did. The functionals' spread is no bound on the error. Every guest between the sites also had a separate search, which began with it in a host atom's place. That found a lower form for about one in twelve, all in compounds, and their records give that form or tell of it. About half of all the guests between the sites also had a wider search in VASP, which led to a form lower than ours for about 4% of them, so some of the rest probably have one too. Where H, B, C, N, O, F, P, S, Cl or Ar stands for a host atom, it was also searched from farther off that site. That found a lower form or pair at about one site in five, as their records say. Other guests had that search only in a few roomy hosts. About 600 of the searched sites also had a wider search in VASP, which led to a still lower form or pair at about 4% of them, so some of the rest probably have one too.", "lab check": "This method passed its lab check on elemental metals. The main method differed from the measured residual resistivities of 67 solutes and vacancies, in 12 elemental metals, by 30% on average, where our limit for passing is 35%. The 6 vacancies were off by a factor of 1.6 on average (5 too high), and the 12 solutes in cobalt by a factor of 1.6 on average (11 too low). The worst was a magnetic solute, too low by a factor of 4.9 in r²SCAN, but within a quarter in three other functionals. The main method differed from 6 less certain values, among them Ru's only two, by a factor of 2.3 on average. We found no measurement for Rh, Ir or a compound.", "host": {"formula": "PtAl2", "structure": "fluorite", "space group": "Fm-3m (225)", "a, b and c in r²SCAN, Å": [5.906, 5.906, 5.906]}, "defects": [{"defect": "Cl as an extra atom that has pushed Pt off its site", "the added resistivity in the dilute limit, in µΩ·cm per at.%, as a mean over directions": {"r²SCAN": 17.6, "PBEsol": 17.4, "RPBE": 17.5, "LAK": 17.7}, "the methods' range, as % of their mean": 2, "that resistivity from the small cell, in r²SCAN": {"relaxed": 17.4, "relaxed, with spin–orbit coupling": 19.6}, "the relaxed defect, in r²SCAN": {"nearest atoms' distances from it, Å (and those of their sites in the perfect crystal)": ["4 Al at 2.59 (2.26)", "4 Al at 3.21 (2.95)"], "largest move of a host atom, Å": 2.86, "its distance from the nearest site, which is Pt's, Å": 0.61, "host atoms that moved over 1 Å": ["Pt by 2.86 Å, to 2.51 Å from the nearest site, which is Al's"], "swelling of the crystal at a fixed number of sites, Å³, from the stress": 19.1, "Bader charge, e": -1.08, "host atoms' median Bader charges, e": {"Al": 2.02, "Pt": -4.05}}, "search": {"starts": 6, "of which ended in this form": 1, "next lowest ends, in r²SCAN": [{"eV higher, in the large cell": 1.95, "nearest atoms": {"Al": 2, "Pt": 2}, "shortest distance, Å": 2.27}]}, "doubts": ["Some of these results are doubtful; see the notes after them."], "notes_on_the_results": {"doubts": ["A host atom has moved 2.86 Å from its site, so the method is less reliable for it."]}}, {"defect": "Cl on the Al site", "the added resistivity in the dilute limit, in µΩ·cm per at.%, as a mean over directions": {"r²SCAN": 11.2, "PBEsol": 11.2, "RPBE": 11.5, "LAK": 11.2}, "the methods' range, as % of their mean": 3, "that resistivity from the small cell, in r²SCAN": {"relaxed": 11.2, "with the host's atoms left on their sites": 10.9, "relaxed, with spin–orbit coupling": 13.1}, "the relaxed defect, in r²SCAN": {"nearest atoms' distances from it, Å (and those of their sites in the perfect crystal)": ["4 Pt at 2.68 (2.56)", "6 Al at 3.04 (2.95)"], "largest move of a host atom, Å": 0.12, "swelling of the crystal at a fixed number of sites, Å³, from the stress": 6.9, "Bader charge, e": -0.54, "host atoms' median Bader charges, e": {"Al": 2.02, "Pt": -4.03}}, "search": {"starts": 2, "of which ended in this form": 2}, "doubts": ["Some of these results are doubtful; see the notes after them."], "notes_on_the_results": {"doubts": ["Spin–orbit coupling, which these values lack, raises the small cell's by 17%."]}}, {"defect": "Cl on the Pt site", "the added resistivity in the dilute limit, in µΩ·cm per at.%, as a mean over directions": {"r²SCAN": 14.1, "PBEsol": 14.0, "RPBE": 14.2, "LAK": 14.2}, "the methods' range, as % of their mean": 1, "that resistivity from the small cell, in r²SCAN": {"relaxed": 13.9, "with the host's atoms left on their sites": 16.5, "relaxed, with spin–orbit coupling": 15.6}, "the relaxed defect, in r²SCAN": {"nearest atoms' distances from it, Å (and those of their sites in the perfect crystal)": ["8 Al at 2.87 (2.56)"], "largest move of a host atom, Å": 0.32, "swelling of the crystal at a fixed number of sites, Å³, from the stress": 14.6, "Bader charge, e": -1.05, "host atoms' median Bader charges, e": {"Al": 2.02, "Pt": -4.03}}, "search": {"starts": 2, "of which ended in this form": 2}}], "where it sits": {"about": "Each place's energy over the lowest one's, in eV, with any host atom that it replaces returned to the crystal. Vibrations are left out, and this doesn't say how much dissolves. The energies depend on the host's chemical potentials, and are given at the two outer bounds, where one of its own point defects costs nothing. A compound that forms a second phase first can stop an eV or more short of either. A functional is left out if those defects lack it, or if in it they would form by themselves. A place that is lowest at both bounds is lowest at any composition, and otherwise these don't settle it.", "at the bound that is rich in Pt": {"as an extra atom that has pushed Pt off its site": {"r²SCAN": 0.0, "PBEsol": 0.0, "RPBE": 0.0}, "on the Al site": {"r²SCAN": 0.87, "PBEsol": 0.99, "RPBE": 0.62}, "on the Pt site": {"r²SCAN": 0.12, "PBEsol": 0.05, "RPBE": 0.1}}, "at the bound that is rich in Al": {"as an extra atom that has pushed Pt off its site": {"r²SCAN": 1.36, "PBEsol": 1.15, "RPBE": 1.3}, "on the Al site": {"r²SCAN": 2.97, "PBEsol": 2.73, "RPBE": 2.62}, "on the Pt site": {"r²SCAN": 0.0, "PBEsol": 0.0, "RPBE": 0.0}}, "halfway between those": {"as an extra atom that has pushed Pt off its site": {"r²SCAN": 0.62, "PBEsol": 0.55, "RPBE": 0.6}, "on the Al site": {"r²SCAN": 1.86, "PBEsol": 1.84, "RPBE": 1.57}, "on the Pt site": {"r²SCAN": 0.0, "PBEsol": 0.0, "RPBE": 0.0}}}, "series": ["The resistivity of Cl between the sites in conductors for wiring", "The resistivity of foreign atoms between the sites of PtAl2", "The resistivity of Cl in place of an atom in conductors for wiring", "The resistivity of foreign atoms on the Al site of PtAl2", "The resistivity of foreign atoms on the Pt site of PtAl2"], "structures, in r²SCAN": {"crystal": {"primitive vectors, Å": [[0.0, 2.9529, 2.9529], [2.9529, 0.0, 2.9529], [2.9529, 2.9529, 0.0]], "atoms, Å": ["Al 1.4765 1.4765 1.4765", "Al 4.4294 4.4294 4.4294", "Pt 0 0 0"], "supercell, in primitive vectors": [[4, 0, 0], [0, 4, 0], [0, 0, 4]]}, "Cl as an extra atom that has pushed Pt off its site": {"place in the crystal, Å": [2.953, 2.953, -0.606], "nearest atoms, from there": ["Cl 0 0 0", "Al -1.659 1.659 -1.106", "Al 1.659 -1.659 -1.106", "Al -1.659 -1.659 -1.106", "Al 1.659 1.659 -1.106", "Al -1.632 -1.632 2.225", "Al 1.632 1.632 2.225", "Al -1.632 1.632 2.225", "Al 1.632 -1.632 2.225", "Pt 0 0 3.469", "Pt -2.979 0 -2.391", "Pt 0 2.979 -2.391", "Pt 0 -2.979 -2.391", "Pt 2.979 0 -2.391", "Pt -2.924 -2.924 0.594", "Pt 2.924 2.924 0.594", "Pt -2.924 2.924 0.594", "Pt 2.924 -2.924 0.594", "Al 1.471 -1.471 -3.885", "Al -1.471 1.471 -3.885", "Al -1.471 -1.471 -3.885", "Al 1.471 1.471 -3.885", "Pt 0 -2.944 3.586", "Pt 2.944 0 3.586", "Pt -2.944 0 3.586", "Pt 0 2.944 3.586"]}, "Cl on the Al site": {"place in the crystal, Å": [1.476, 1.476, 1.476], "nearest atoms, from there": ["Cl 0 0 0", "Pt -1.546 -1.546 -1.546", "Pt 1.546 1.546 -1.546", "Pt 1.546 -1.546 1.546", "Pt -1.546 1.546 1.546", "Al 0 0 3.04", "Al 0 3.04 0", "Al -3.04 0 0", "Al 3.04 0 0", "Al 0 -3.04 0", "Al 0 0 -3.04", "Al 2.96 2.96 0.02", "Al -2.96 -2.96 0.02", "Al 2.96 0.02 2.96", "Al -0.02 -2.96 2.96", "Al -2.96 0.02 -2.96", "Al -0.02 2.96 -2.96", "Al 0.02 2.96 2.96", "Al -2.96 -0.02 2.96", "Al -2.96 2.96 -0.02", "Al 0.02 -2.96 -2.96", "Al 2.96 -0.02 -2.96", "Al 2.96 -2.96 -0.02"]}, "Cl on the Pt site": {"place in the crystal, Å": [0.0, 0.0, 0.0], "nearest atoms, from there": ["Cl 0 0 0", "Al 1.66 1.66 1.66", "Al -1.66 -1.66 1.66", "Al -1.66 1.66 -1.66", "Al -1.66 1.66 1.66", "Al 1.66 -1.66 -1.66", "Al 1.66 -1.66 1.66", "Al 1.66 1.66 -1.66", "Al -1.66 -1.66 -1.66", "Pt 2.95 2.95 0", "Pt -2.95 -2.95 0", "Pt 2.95 0 2.95", "Pt 0 -2.95 2.95", "Pt -2.95 0 -2.95", "Pt 0 2.95 -2.95", "Pt 0 2.95 2.95", "Pt -2.95 0 2.95", "Pt -2.95 2.95 0", "Pt 0 -2.95 -2.95", "Pt 2.95 0 -2.95", "Pt 2.95 -2.95 0"]}}, "run_times": ["r²SCAN relaxation of the perfect crystal in our DFT code (3 atoms): 7 s on 8 vCPUs (Intel Xeon).", "r²SCAN relaxations from several starts, without symmetry, in our DFT code, 4 runs (81 to 82 atoms): 322 to 2,429 s each on 16 vCPUs (AMD EPYC, AMD EPYC 9755, AMD EPYC 9R45, Intel Xeon).", "r²SCAN relaxation in our DFT code, 5 runs (192 to 193 atoms): 79 to 929 s each on 16 vCPUs (AMD EPYC, AMD EPYC 9755, Intel Xeon 6975P-C, Intel Xeon Platinum 8259CL).", "r²SCAN search for lower electronic states in our DFT code, 3 runs (81 to 82 atoms): 214 to 505 s each on 16 vCPUs (AMD EPYC, AMD EPYC 9755, Intel Xeon).", "PBEsol stresses of the perfect crystal, for its volume, in our DFT code (3 atoms): 12 s on 8 vCPUs (Intel Xeon).", "PBEsol search for lower electronic states in our DFT code, 3 runs (81 to 82 atoms): 135 to 377 s each on 16 vCPUs (AMD EPYC, Intel Xeon).", "RPBE stresses of the perfect crystal, for its volume, in our DFT code (3 atoms): 12 s on 8 vCPUs (Intel Xeon).", "RPBE search for lower electronic states in our DFT code, 3 runs (81 to 82 atoms): 155 to 205 s each on 16 vCPUs (AMD EPYC 9755, Intel Xeon 6975P-C).", "r²SCAN residual resistivity in our DFT code, 8 runs (81 to 193 atoms): 81 to 797 s each on 16 vCPUs (AMD EPYC 9755, Intel Xeon, Intel Xeon 6975P-C).", "PBEsol residual resistivity in our DFT code, 3 runs (192 to 193 atoms): 175 to 368 s each on 16 vCPUs (AMD EPYC, AMD EPYC 9755, Intel Xeon 6975P-C).", "RPBE residual resistivity in our DFT code, 3 runs (192 to 193 atoms): 183 to 374 s each on 16 vCPUs (AMD EPYC, AMD EPYC 9755, Intel Xeon).", "LAK stresses of the perfect crystal, for its volume, in our DFT code (3 atoms): 10 s on 8 vCPUs (AMD EPYC).", "LAK residual resistivity in our DFT code, 3 runs (192 to 193 atoms): 160 to 438 s each on 16 vCPUs (AMD EPYC, AMD EPYC 9755).", "r²SCAN+SOC residual resistivity in our DFT code, 3 runs (81 to 82 atoms): 459 to 1,006 s each on 16 vCPUs (AMD EPYC 9755, Intel Xeon 6975P-C).", "r²SCAN single point on the perfect supercell in our DFT code, 2 runs (81 to 192 atoms): 12 to 35 s each on 16 vCPUs (AMD EPYC, AMD EPYC 9755).", "PBEsol single point on the perfect supercell in our DFT code (192 atoms): 24 s on 16 vCPUs (Intel Xeon).", "RPBE single point on the perfect supercell in our DFT code (192 atoms): 46 s on 16 vCPUs (AMD EPYC 9755).", "r²SCAN stresses of the perfect crystal, for its volume, in our DFT code (3 atoms): 10 s on 8 vCPUs (AMD EPYC)."]}